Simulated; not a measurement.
{"formula": "TaCo5", "space_group": "Cmmm", "property": "magnetic ground state among collinear orders", "method": {"name": "r²SCAN", "program": "dft", "known_error": "On metals of V to Ni other than oxides and halides in our tests, it told rightly whether a magnet has a net moment or is an antiferromagnet in 82 of 96, made strong magnets' net moments 14% too large on average, and gave moments to 13 of 22 that have no magnetic order. Its competing phases and elements may have used any of our builds. Put on one zero, their energies agreed within 0.13 meV per atom in nine of ten, but about one magnetic run in fifty ended in another state."}, "notes": ["The moments are spins alone, and a site's is that within a sphere whose radius is about 0.4 of its atom's shortest bond.", "A label such as Co1 counts that element's sites, in the structure's order.", "The values with spin–orbit coupling rest on a further run, with no atom moved and the spins started along c. All the others leave it out.", "Moments that are too large can reverse the polarisation's sign, as they do in iron.", "r²SCAN puts the magnetic metals Cr, Fe and Co too low in energy beside many of their compounds, so one that has been made can seem unstable, most of all where that element is among its competing phases.", "In our tests r²SCAN made most magnetic metals' net moments too large, a few by over half. A weak moment can be several times too large, and even a large one may not be real."], "caution": "Some of these results are doubtful; see the notes after them.", "structure": {"cell": {"a": 3.558, "b": 10.997, "c": 3.574}, "sites": [["Ta", "2a", 0, 0, 0], ["Co", "2c", 0.5, 0, 0.5], ["Co", "4i", 0, 0.3246, 0], ["Co", "4j", 0, 0.1747, 0.5]], "relaxed_in": "r²SCAN", "starting_structure": "a calculated one from the Alexandria database"}, "values": {"magnetic_order": "ferromagnetic", "kind_of_order_is_decided_in_this_method": true, "net_moment_μB_per_formula_unit": 6.45, "magnetisation_T": 1.07, "site_moments_μB": {"Ta": -0.3, "Co1": 0.88, "Co2": 1.77, "Co3": 1.53}, "spin_polarisation_at_fermi_level_percent": -63, "with_spin_orbit": {"sizes_of_spin_moments_μB": {"Ta": 0.3, "Co": {"from": 0.89, "to": 1.76}}, "net_spin_moment_μB_per_formula_unit": 6.44}, "without_it_on_the_same_k_points": {"sizes_of_spin_moments_μB": {"Ta": 0.3, "Co": {"from": 0.89, "to": 1.76}}, "net_spin_moment_μB_per_formula_unit": 6.43}, "list_of_orders": [{"order": "parallel spins", "energy_meV_per_magnetic_atom": 0}, {"order": "spins opposed in none of the Co2–Co2 pairs at 2.42 Å, half of the Co2–Co3 pairs at 2.43 Å and all of the Co3–Co3 pairs at 2.43 Å", "energy_meV_per_magnetic_atom": 114}, {"order": "spins opposed in half of the Co2–Co2 pairs at 2.42 Å, none of the Co2–Co3 pairs at 2.43 Å and half of the Co3–Co3 pairs at 2.43 Å", "energy_meV_per_magnetic_atom": 127}, {"order": "spins opposed in all of the Co2–Co2 pairs at 2.42 Å, half of the Co2–Co3 pairs at 2.43 Å and all of the Co3–Co3 pairs at 2.43 Å", "energy_meV_per_magnetic_atom": 148}]}, "ground_state": {"method": "r²SCAN", "program": "dft", "energy_above_hull_meV_per_atom": 62}, "notes_on_the_results": {"notes": ["By their coarse meshes of k-points, the list's energies can be several meV off.", "The polarisation is averaged over about 0.1 eV, and is negative since it favours the minority spin.", "The opposed moments on Ta are too small to count in the order's name, and over 0.5 μB they would make it ferrimagnetic.", "This is the lowest state found from 27 collinear starts. The list's distances and energies, per Co, are from rougher runs with fewer k-points, on the structure relaxed from parallel spins. With the two compared states relaxed and with the full k-points, the best other state lies 100 meV per Co higher. The list leaves out further states, from +144 up."]}}